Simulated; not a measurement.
{"material": "amorphous SiO₂/largely crystalline HfO₂ with an oxide layer of 75% Sc and 25% Gd", "family": "dipole layers between amorphous silica and largely crystalline hafnia", "design": {"dopant": "Sc", "codopant": "Gd", "share": 25}, "added_cations_1e14_per_cm2": {"Gd": 1.81, "Sc": 5.44}, "method": "Learned potentials made this structure. NEP89 quenched the two films, and PET-MAD relaxed them, and then, with every mass set to 25 u, melted the middle of the stack at 5000 K, held it at 3200 K for 4.5 ps, cooled it to 1400 K in 9 ps and then to 100 K, and relaxed it. r²SCAN in VASP at 420 eV (PAW, Γ point, dipole correction) then relaxed it for up to 12 steps, towards 0.12 eV/Å. Atoms tagged 0 stayed where the potentials put them, and those tagged 2 moved as one body. A threshold shift is the vacuum step of a blank, which is the same stack with a layer of HfO₂, less this stack's. The learned potential is poor for open 4f shells, so it melted Y in place of Gd, and only the DFT relaxation tells the two apart. There Gd is trivalent, with its 4f electrons held in the core, so their levels are left out of the gap. Our DFT code has no PAW file of Eu, Gd or Yb with 4f in the core, so VASP calculated these cells. The undoped ones are our DFT code's.", "check_against_measurements": "This method missed its check: for six elements, differences between mean shifts were 0.32 V off, where 0.25 was allowed and predicting no change gives 0.44. That supports a large change's direction, and not its size. The other quantities are unchecked. Measured with Gd alone, in other stacks: about −0.35 V from a cap of unknown dose, though +0.11 V without the gate's silicon overlayer (Caraveo-Frescas et al., Applied Physics Letters, 2012). Measured with Sc alone, in other stacks: −0.05 V for a whole film of its oxide, with fixed charge taken out (Adachi et al., ECS Transactions 11(4), 157, 2007).", "limits": "There is no silicon channel, gate metal or fixed charge, and the layer was put at the interface by hand. The potentials have no explicit long-range electrostatics. PET-MAD's energies favour large dipoles more than r²SCAN's do, so it probably exaggerates differences between layers. The slab's free faces can set its gap. The melt's height is fixed by an assumed volume for each oxide, which the added thickness mostly repeats.", "note": "This is one small glass. Its step scatters from glass to glass by 0.6 to 1.2 V, depending on the layer, so only the mean of many is a prediction. A state's shares are of its weight inside VASP's PAW spheres, and another division would give other shares.", "zero_of_the_shifts": "The blank only adds HfO₂ to HfO₂, which should shift nothing, yet its vacuum step lies 0.26 ± 0.05 V from that of the stack with no layer, for an unknown cause. So the zero of these shifts is unsure by about that much, and those from the blank were mostly more negative than the measured ones.", "threshold_shift_of_all_cells_V": {"mean": -0.302, "standard_error": 0.073, "cells": 128, "mean_from_the_stack_with_no_layer": -0.037}, "r2SCAN": {"vacuum_step_hafnia_less_silica_eV": -1.408, "slab_gap_eV": 3.42, "highest_filled_state_shares": {"Si": 0.0, "O": 0.92, "Hf": 0.08, "Sc": 0.0, "Gd": 0.0}, "lowest_empty_state_shares": {"Si": 0.0, "O": 0.15, "Hf": 0.85, "Sc": 0.0, "Gd": 0.0}, "threshold_shift_V": 0.248, "largest_force_left_eV_per_angstrom": 0.144, "dopants": {"Gd": {"effective_coordination_number": 5.08, "oxygen_bond_angstrom": 2.309, "share_of_its_oxygens_on_Si": 0.8, "share_of_its_oxygens_on_Hf": 0.1}, "Sc": {"effective_coordination_number": 5.25, "oxygen_bond_angstrom": 2.115, "share_of_its_oxygens_on_Si": 0.6, "share_of_its_oxygens_on_Hf": 0.4}}, "Si_O_Si_bridges": 39, "oxygens_on_one_Si": 18, "O_O_bonds": 0}, "structure_from_the_learned_potentials": {"cell_angstrom": [10.5, 10.5, 29.0], "elements": "Si Si O O Si O Si O Si Si O O O O O O Si O O Si O O Si O O O O O Si O O O O Si O O Si Si O O Si O Si Si O O Si Si O O O O O O Si O O O O O O O Si O O Si O Si Si O O Si O O O O O O Hf O Hf O O O Hf O O O O O O O Hf O O Hf O O O Hf O Hf Hf Hf Hf O Hf O Hf Hf O Hf O O O O O Hf O O Hf Hf O O Hf Hf O O O O O O O O O Hf Hf O O O Hf O Hf Hf O O O O O Sc O Sc Sc Sc O Sc O O O Gd O Gd O Sc", "tags": "01010000111000011101111001001111111001100001110001010110001110011110111022211112211121111122122211112122122121122121211221212111121112221121111211111111111111111111", "positions_angstrom": [[4.026, 0.804, 6.094], [3.159, 2.893, 13.51], [7.85, 9.579, 5.248], [8.082, 6.01, 9.904], [6.425, 9.243, 6.006], [7.815, 1.216, 8.462], [9.622, 6.257, 5.923], [5.628, 2.714, 8.741], [5.541, 7.97, 10.935], [2.495, 2.766, 10.724], [9.426, 3.016, 19.038], [0.784, 2.546, 5.403], [5.471, 4.987, 5.454], [0.204, 5.222, 5.223], [9.85, 6.064, 7.542], [6.04, 7.634, 9.44], [7.04, 2.272, 9.417], [2.234, 10.01, 9.692], [6.724, 6.075, 7.515], [6.666, 6.187, 9.1], [10.272, 4.423, 9.584], [3.432, 3.95, 10.086], [8.981, 4.142, 14.915], [9.876, 7.841, 5.576], [8.093, 5.905, 5.414], [4.556, 9.281, 10.896], [2.8, 4.302, 5.342], [1.184, 4.244, 7.416], [8.792, 4.55, 10.189], [6.947, 1.873, 10.961], [1.11, 6.526, 9.319], [2.206, 1.928, 9.341], [9.366, 9.916, 19.326], [4.669, 4.0, 9.045], [5.652, 5.093, 9.681], [3.598, 0.368, 7.627], [8.024, 10.09, 8.371], [0.816, 7.124, 10.835], [4.677, 6.805, 11.558], [4.524, 2.376, 5.938], [1.084, 0.961, 5.706], [5.212, 10.276, 5.622], [9.383, 9.387, 5.818], [8.506, 8.838, 11.256], [9.721, 2.842, 14.192], [3.434, 2.255, 12.004], [1.238, 4.073, 5.804], [2.177, 0.593, 8.416], [4.113, 4.438, 7.595], [3.917, 6.126, 15.87], [6.049, 7.687, 5.607], [0.868, 6.001, 11.962], [2.629, 0.649, 5.226], [8.213, 9.547, 9.859], [8.191, 9.978, 14.081], [6.734, 9.429, 7.608], [9.28, 9.691, 7.423], [1.032, 0.646, 7.294], [7.952, 3.579, 9.249], [1.11, 3.088, 11.446], [2.116, 8.026, 11.23], [10.432, 10.447, 5.125], [4.257, 4.004, 6.037], [7.091, 8.03, 11.716], [1.963, 2.161, 14.332], [2.922, 9.426, 11.076], [8.652, 9.926, 12.464], [0.467, 5.274, 8.436], [3.166, 9.623, 14.142], [6.844, 6.274, 15.905], [2.743, 10.088, 12.6], [6.55, 6.152, 5.921], [5.526, 9.708, 23.063], [7.992, 8.289, 21.721], [2.976, 9.832, 23.177], [3.941, 8.328, 17.152], [4.216, 4.161, 17.344], [0.225, 1.114, 21.129], [2.744, 2.857, 17.81], [10.499, 9.859, 23.22], [9.828, 1.285, 22.867], [1.47, 8.066, 17.434], [0.21, 8.137, 21.107], [4.029, 9.896, 19.101], [9.595, 4.622, 22.734], [9.558, 10.346, 14.86], [9.089, 8.236, 17.436], [9.047, 4.047, 16.524], [3.984, 2.758, 19.43], [0.284, 4.674, 21.073], [3.088, 6.489, 23.104], [8.016, 4.437, 21.55], [5.206, 1.093, 18.997], [0.591, 2.948, 23.013], [8.461, 6.314, 23.194], [6.748, 9.893, 21.494], [6.529, 2.643, 19.238], [7.45, 8.592, 14.503], [5.451, 4.902, 21.073], [2.815, 6.397, 17.476], [5.556, 1.233, 21.258], [5.195, 8.183, 18.955], [4.231, 8.171, 22.615], [1.921, 2.944, 21.488], [7.959, 9.888, 17.858], [2.744, 8.198, 21.201], [1.632, 9.895, 21.57], [4.259, 6.341, 18.887], [4.283, 0.985, 22.868], [10.454, 1.185, 18.95], [1.424, 6.431, 19.426], [9.653, 7.964, 22.772], [0.401, 6.374, 23.076], [5.374, 8.291, 20.994], [2.821, 4.736, 21.26], [9.032, 1.094, 17.423], [5.808, 1.675, 23.875], [5.306, 4.405, 19.095], [5.435, 6.123, 13.905], [8.678, 2.894, 23.576], [6.957, 6.263, 21.677], [0.162, 4.633, 18.99], [8.067, 0.804, 22.146], [1.425, 2.81, 19.427], [4.35, 4.872, 22.769], [7.731, 6.611, 17.714], [9.471, 6.213, 18.801], [1.384, 9.953, 19.271], [6.466, 0.755, 17.323], [3.507, 2.949, 22.938], [3.872, 1.202, 17.256], [6.855, 6.868, 19.57], [2.672, 4.466, 13.376], [5.579, 6.701, 23.051], [2.761, 1.08, 21.346], [1.714, 6.399, 21.506], [7.766, 2.792, 17.611], [6.63, 9.984, 19.475], [6.039, 4.228, 23.555], [1.585, 4.632, 17.488], [2.614, 9.893, 17.517], [6.514, 8.342, 17.411], [0.067, 8.096, 18.885], [6.868, 2.742, 22.636], [2.085, 10.063, 15.33], [4.619, 10.071, 14.757], [7.178, 0.791, 14.222], [1.241, 1.268, 17.276], [9.873, 7.954, 11.075], [5.158, 7.756, 15.449], [8.87, 4.193, 11.764], [5.46, 4.63, 15.456], [3.587, 6.296, 13.056], [0.461, 4.315, 12.798], [6.987, 4.746, 18.091], [5.527, 1.279, 15.475], [3.39, 8.009, 14.107], [9.637, 5.484, 14.283], [6.416, 2.975, 16.174], [7.814, 2.431, 12.786], [7.455, 4.18, 14.201], [7.604, 6.49, 13.715], [4.555, 2.852, 14.39], [0.566, 1.081, 15.212]]}, "structure_after_r2SCAN": {"cell_angstrom": [10.5, 10.5, 29.0], "elements": "Si Si O O Si O Si O Si Si O O O O O O Si O O Si O O Si O O O O O Si O O O O Si O O Si Si O O Si O Si Si O O Si Si O O O O O O Si O O O O O O O Si O O Si O Si Si O O Si O O O O O O Hf O Hf O O O Hf O O O O O O O Hf O O Hf O O O Hf O Hf Hf Hf Hf O Hf O Hf Hf O Hf O O O O O Hf O O Hf Hf O O Hf Hf O O O O O O O O O Hf Hf O O O Hf O Hf Hf O O O O O Sc O Sc Sc Sc O Sc O O O Gd O Gd O Sc", "tags": "01010000111000011101111001001111111001100001110001010110001110011110111022211112211121111122122211112122122121122121211221212111121112221121111211111111111111111111", "positions_angstrom": [[4.026, 0.804, 6.094], [3.192, 2.54, 13.4], [7.85, 9.579, 5.248], [8.018, 6.028, 9.893], [6.425, 9.243, 6.006], [7.815, 1.216, 8.462], [9.622, 6.257, 5.923], [5.628, 2.714, 8.741], [5.55, 8.013, 10.87], [2.431, 2.687, 10.651], [9.352, 2.524, 18.824], [0.784, 2.546, 5.403], [5.471, 4.987, 5.454], [0.204, 5.222, 5.223], [9.85, 6.064, 7.542], [5.974, 7.653, 9.359], [7.028, 2.253, 9.417], [2.231, 10.1, 9.728], [6.724, 6.075, 7.515], [6.606, 6.2, 9.083], [10.242, 4.494, 9.621], [3.451, 3.893, 10.157], [9.148, 3.799, 14.866], [9.876, 7.841, 5.576], [8.093, 5.905, 5.414], [4.592, 9.342, 10.826], [2.8, 4.302, 5.342], [1.184, 4.244, 7.416], [8.753, 4.592, 10.205], [6.943, 1.77, 10.936], [1.212, 6.463, 9.276], [2.179, 1.999, 9.205], [9.309, 9.409, 18.967], [4.649, 3.984, 9.051], [5.614, 5.096, 9.686], [3.598, 0.368, 7.627], [8.024, 10.09, 8.371], [0.925, 7.03, 10.795], [4.675, 6.874, 11.507], [4.524, 2.376, 5.938], [1.084, 0.961, 5.706], [5.212, 10.276, 5.622], [9.383, 9.387, 5.818], [8.574, 8.676, 11.16], [9.916, 2.51, 14.15], [3.291, 1.95, 11.857], [1.238, 4.073, 5.804], [2.177, 0.593, 8.416], [4.113, 4.438, 7.595], [3.983, 5.656, 15.664], [6.049, 7.687, 5.607], [1.189, 5.925, 11.936], [2.629, 0.649, 5.226], [8.328, 9.483, 9.812], [8.231, 9.588, 13.951], [6.734, 9.429, 7.608], [9.28, 9.691, 7.423], [1.032, 0.646, 7.294], [7.948, 3.56, 9.309], [1.019, 2.972, 11.351], [2.142, 8.03, 11.052], [10.432, 10.447, 5.125], [4.257, 4.004, 6.037], [7.104, 7.997, 11.586], [2.176, 1.779, 14.408], [2.96, 9.409, 11.023], [8.786, 9.753, 12.37], [0.467, 5.274, 8.436], [3.183, 9.164, 14.023], [6.876, 5.843, 15.59], [2.759, 9.876, 12.603], [6.55, 6.152, 5.921], [5.444, 9.206, 22.689], [7.91, 7.787, 21.347], [2.894, 9.33, 22.803], [3.845, 7.838, 16.91], [4.207, 3.555, 16.962], [0.155, 0.626, 20.776], [2.668, 2.364, 17.427], [10.417, 9.358, 22.846], [9.746, 0.783, 22.493], [1.381, 7.6, 17.117], [0.13, 7.616, 20.744], [3.975, 9.408, 18.821], [9.513, 4.121, 22.36], [9.546, 9.957, 14.807], [9.003, 7.735, 17.123], [9.128, 3.727, 16.492], [3.877, 2.27, 19.084], [0.198, 4.197, 20.698], [3.006, 5.987, 22.73], [7.934, 3.935, 21.176], [5.116, 0.6, 18.673], [0.509, 2.446, 22.639], [8.379, 5.813, 22.82], [6.666, 9.391, 21.12], [6.423, 2.169, 18.922], [7.55, 8.164, 14.27], [5.376, 4.398, 20.712], [2.72, 5.958, 17.158], [5.474, 0.731, 20.884], [5.122, 7.677, 18.635], [4.149, 7.67, 22.241], [1.839, 2.442, 21.114], [7.891, 9.405, 17.518], [2.662, 7.696, 20.827], [1.55, 9.393, 21.196], [4.176, 5.822, 18.548], [4.201, 0.483, 22.494], [10.363, 0.708, 18.651], [1.361, 5.923, 19.044], [9.571, 7.462, 22.398], [0.319, 5.873, 22.702], [5.3, 7.794, 20.646], [2.739, 4.235, 20.886], [8.903, 0.661, 17.2], [5.727, 1.174, 23.501], [5.17, 3.901, 18.747], [5.452, 5.583, 13.598], [8.596, 2.393, 23.202], [6.875, 5.762, 21.303], [0.078, 4.137, 18.587], [7.985, 0.303, 21.772], [1.344, 2.35, 19.057], [4.268, 4.37, 22.395], [7.683, 6.122, 17.421], [9.396, 5.744, 18.532], [1.309, 9.458, 18.983], [6.352, 0.218, 17.034], [3.425, 2.447, 22.564], [3.789, 0.69, 16.962], [6.774, 6.382, 19.237], [2.653, 4.095, 13.293], [5.498, 6.199, 22.677], [2.679, 0.578, 20.972], [1.632, 5.897, 21.132], [7.723, 2.366, 17.41], [6.572, 9.469, 19.126], [5.957, 3.726, 23.181], [1.562, 4.156, 17.13], [2.554, 9.401, 17.279], [6.429, 7.829, 17.089], [-0.022, 7.598, 18.547], [6.786, 2.24, 22.262], [2.089, 9.594, 15.174], [4.669, 9.511, 14.61], [7.176, 0.361, 14.056], [1.148, 0.776, 17.009], [9.906, 7.712, 11.054], [5.173, 7.291, 15.239], [8.824, 4.318, 11.8], [5.516, 4.17, 15.226], [3.586, 5.934, 12.791], [0.545, 4.253, 12.745], [6.835, 4.287, 17.734], [5.492, 0.828, 15.241], [3.309, 7.548, 13.941], [9.798, 5.159, 14.272], [6.502, 2.458, 15.886], [7.978, 2.027, 12.747], [7.651, 3.775, 14.129], [7.648, 6.02, 13.411], [4.673, 2.475, 14.094], [0.637, 0.652, 14.989]]}, "run_times": ["melt and quench of 2 cells with the learned potential PET-MAD, 64 runs (164 atoms): 2,049 to 6,253 s each on 4 vCPUs (AMD EPYC, Intel Xeon).", "r²SCAN relaxation in VASP, 128 runs (164 atoms): 1,185 to 4,456 s each on 16 vCPUs (AMD EPYC, Intel Xeon).", "HSE06 single point in VASP, 4 runs (164 atoms): 1,251 to 1,996 s each on 16 vCPUs (AMD EPYC, Intel Xeon)."]}